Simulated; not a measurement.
{"formula": "CaSiB", "space_group": "P-6m2", "property": "optical response and colour of a metal", "method": {"name": "r²SCAN", "program": "dft", "known_error": "In our tests on 21 metals, its reflectance near 633 nm missed the measured one by 4 percentage points in the median, but by 19 to 28 in copper, TiN and AuAl₂, and in an earlier test by 38 in VN."}, "notes": ["The spectrum is that of independent particles, without local fields or spin–orbit coupling. The free electrons' damping isn't calculated, but taken as 0.1 eV. The transitions between bands are smeared by 0.1 eV, and their lifetimes, which would smooth peaks and dips, are left out.", "A reflectance is a flat surface's at normal incidence, and the colour is that of its mirror reflection in daylight. They and ε are means over polarisations. The film is free-standing and has that mean ε, and the sunlight is AM1.5G. The sphere is far smaller than the wavelength, and a value for a range is a mean over photon energy. The dip is the lowest clear local minimum from 390 to 750 nm, and its place is only rough.", "The lowest plasmon is taken as the first energy at which ε₁ rises through zero with an ε₂ under 2, or under 5 if that zero is sharp. The strongest peak of energy loss can lie far higher. Over 8 eV ε₁ often grazes zero, so the plasmon can be many eV wide, and another zero could have counted. Its energy hasn't been tested against measurement."], "structure": {"cell": {"a": 3.55, "c": 4.364}, "sites": [["Ca", "1a", 0, 0, 0], ["Si", "1d", "1/3", "2/3", 0.5], ["B", "1f", "2/3", "1/3", 0.5]], "relaxed_in": "r²SCAN", "starting_structure": "a calculated one from the Alexandria database"}, "values": {"unscreened_plasma_energy_of_free_electrons_eV": 4.73, "least_unscreened_plasma_energy_over_polarisations_eV": 4.16, "polarisation_of_plasmon_and_onset": "across c", "lowest_plasmon_eV": 15.74, "interband_onset_eV": 1.04, "reflectance_percent": {"450 nm": 28, "550 nm": 24, "633 nm": 25, "650 nm": 25}, "permittivity_at_633_nm": {"ε1": 2.5, "ε2": 4.5}, "dip_in_reflectance": {"wavelength_nm": 540, "reflectance_percent": 24}, "interband_ε2": {"0.5 eV": 0.0, "0.75 eV": 0.03, "1 eV": 0.93, "1.25 eV": 4.9, "1.5 eV": 7.7, "2 eV": 4.1, "3 eV": 6.8, "5 eV": 13}, "colour_CIELAB": {"L*": 56, "a*": 3, "b*": -5, "C*": 6}, "sunlight_absorbed_by_an_opaque_piece_percent": 59, "daylight_through_a_10_nm_film_percent": 63, "width_of_hyperbolic_range_eV": 0.09, "absorption_of_a_small_sphere_in_water_um2_per_um3": {"400 to 700 nm": 14, "700 to 1350 nm": 17}, "mean_interband_ε2_from_800_to_2500_nm": 2.7}, "ground_state": {"method": "r²SCAN", "program": "dft", "energy_above_hull_meV_per_atom": 97, "magnetic_order": "none"}, "notes_on_the_results": {"notes": ["The free electrons' plasma energy is 4.73 eV (5.0 across c and 4.2 along c). The plasmon is given for light polarised across c, where the crystal conducts best. That polarisation's ε₁ first rises through zero at 1.47 eV, but with an ε₂ of 4.7 that is too damped to count as a plasmon. With such a loss a zero counts only if its width is under a fifth of its energy, and this one's width is 0.90 eV. The lowest zero that is sharp, or has little loss, is the plasmon at 15.74 eV. By axis, the lowest plasmons are: none under 8 eV (a zero at 1.47 eV is too damped) across c and 1.00 eV along c.", "Up to 8 eV, the mean ε₂ of the transitions between bands has local peaks of 7.8 at 1.5 eV, 8.2 at 3.6 eV and 14 at 4.8 eV. For light polarised across c, the ε₂ of the transitions between bands first reaches 1 at 1.04 eV. A clear window, in which it stays under 1 just above the plasmon, is looked for only where the plasmon lies under 5 eV.", "At 633 nm, by axis, ε is 3.9 + 3.4i across c and −0.50 + 6.6i along c. Depending on the polarisation, it reflects 19% across c and 37% along c, a contrast of 19 points by the unrounded values.", "Between 0.5 and 5 eV, a small sphere of it in water absorbs with its most prominent peak at 1.23 eV, where its cross-section for each volume is 23 μm² per μm³ and ε is −3.7 + 4.0i for the polarisation that absorbs most. By 5 eV that cross-section has risen further, to 32. The sphere's plasmon needs ε₁ near −3.5 and a small ε₂.", "From 1.12 eV to 1.21 eV the crystal is hyperbolic: ε₁ is negative for one polarisation and positive for another, and in both larger in size than ε₂. The loss matters least at 1.16 eV, where ε is −5.6 + 3.6i across c and 6.7 + 6.0i along c. Its lower end is set by the positive ε₁, and just beyond it ε is 4.7 + 4.8i along c. Its upper end is set by the negative ε₁, and just beyond it ε is −3.9 + 4.0i across c."]}, "run_times": {"this_property": ["r²SCAN single point with independent-particle optics (3 atoms, 1,440 k-points, 30 bands, k·p interpolation between the k-points): 26 s on 4 vCPUs (Intel Xeon)."]}}